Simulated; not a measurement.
{"formula": "V6O13", "space_group": "C2/m", "property": "relaxed structure and ground state", "method": {"name": "r²SCAN+U (U = 1 eV on V)", "program": "dft", "in_general": "The crystal is relaxed with density functional theory in a plane-wave PAW code, using r²SCAN+U, with spin. That is r²SCAN, a meta-GGA functional, with Dudarev's U of 1.4 eV on Ti, 1 eV on V, 1 eV on Cr, 1.7 eV on Mn, 2.5 eV on Fe, 2.3 eV on Co, 2.4 eV on Ni, 2.7 eV on Mo and 3 eV on W. DFT starts from a learned potential's guess (PET-MAD or PET-OMat) where that lies near the starting structure, and from the starting structure too where the guess goes far. A few collinear magnetic orders are tried wherever a moment survives, and the relaxation keeps the starting symmetry unless such an order, or an order of the orbitals, lowers it. All this is at 0 K, for perfectly ordered crystals, without zero-point energy, spin–orbit coupling or long-range dispersion forces. Each U acts on the metal's d orbitals, made orthogonal to its neighbours' orbitals. Shinagawa et al. fitted the values to oxides' enthalpies and cathodes' voltages (2026, arXiv:2611.35542), and we refitted V's and Fe's to measured enthalpies, since theirs act on other orbitals and are too strong on these. With a U the d electrons can settle in several states. So where a magnetic ion's electrons have a choice of orbitals, or a magnet has little or no gap, the DFT code searches for the lowest state within the cell. Where its orbitals have less symmetry than the crystal, the atoms are free to follow. Bonding puts some charge into orbitals that are formally empty, most often under 0.4 of an electron for each orbital and spin, but up to about 0.75 in those that point at the anions around trivalent or tetravalent Mn or Ni. So a d shell's printed occupations add up to more than its ion's count, by about 0.3 for a divalent ion in an oxide, 1 for a trivalent one, 2 for a tetravalent one, and 2 to 4.5 where it is formally empty.", "caveats": ["The reference energies of O₂, F₂, Cl₂ and each metal with a U, and most values of U, were fitted to measured formation enthalpies, which may have included this crystal's."]}, "caution": "Some of these results are doubtful; see the notes after them.", "structure": {"cell": {"a": 11.919, "b": 3.662, "c": 10.144, "beta": 100.83}, "sites": [["V", "4i", 0.0868, 0, 0.6385], ["V", "4i", 0.1474, 0, 0.0019], ["V", "4i", 0.2125, 0, 0.364], ["O", "2a", 0, 0, 0], ["O", "4i", 0.0607, 0, 0.4069], ["O", "4i", 0.1135, 0, 0.8033], ["O", "4i", 0.1772, 0, 0.1987], ["O", "4i", 0.2482, 0, 0.591], ["O", "4i", 0.3196, 0, 0.9991], ["O", "4i", 0.3806, 0, 0.3852]], "relaxed_in": "r²SCAN+U (U = 1 eV on V)", "starting_structure": "a measured one from the Crystallography Open Database", "before_relaxation": {"space_group": "C2/m", "cell": {"a": 11.922, "b": 3.68, "c": 10.138, "beta": 100.87}, "sites": [["V", "4i", 0.0874, 0, 0.6369], ["V", "4i", 0.1482, 0, 0.0004], ["V", "4i", 0.2132, 0, 0.3651], ["O", "2a", 0, 0, 0], ["O", "4i", 0.0626, 0, 0.4086], ["O", "4i", 0.114, 0, 0.8031], ["O", "4i", 0.1782, 0, 0.2006], ["O", "4i", 0.251, 0, 0.5923], ["O", "4i", 0.3212, 0, 0.9948], ["O", "4i", 0.3819, 0, 0.3878]]}}, "values": {"volume_Å3_per_atom": 11.44, "density_g_per_cm3": 3.92, "formation_energy_eV_per_atom": -2.405, "band_gap_eV": 0.0, "magnetic_order": "ferromagnetic", "net_spin_moment_μB_per_formula_unit": 4.0, "largest_atomic_spin_moment_μB": 0.8}, "measured": ["Measured at an unlisted temperature: a = 11.922 Å, b = 3.680 Å, c = 10.138 Å and β = 100.87° (Dernier, Materials Research Bulletin 9, 955, 1974; COD 1542187). The relaxed volume is 0.4% smaller. In the measured cell, the relaxed fractional coordinates put every atom within 0.06 Å of its measured place."], "notes_on_the_results": {"notes": ["Relaxed V₆O₁₃: space group C2/m, 19 atoms in the primitive cell, 11.44 Å³ per atom, 3.92 g/cm³", "Neighbours: V1 has 6 O at 1.64 to 2.31 Å [VO₆ octahedron, uneven bonds, angles 74 to 105°]. V2 has 6 O at 1.75 to 2.06 Å [VO₆ octahedron, uneven bonds, angles 78 to 102°]. V3 has 6 O (1 at 1.65, 4 at 1.92 to 1.97 and 1 at 2.26 Å) [VO₆ octahedron, uneven bonds, angles 77 to 104°]. O1 has 2 V at 1.75 Å (180° apart). O2 has 3 V (1 at 1.73, 1 at 1.94 and 1 at 2.31 Å, the nearest two 152° apart). O3 and O4 have 2 V (1 at 1.64 to 1.65 and 1 at 1.96 to 1.98 Å) (176 to 179° apart). O5 has 4 V (2 at 1.92, 1 at 2.07 and 1 at 2.26 Å). O6 and O7 have 3 V at 1.87 to 2.06 Å. The shortest V–V distance is 3.02 Å.", "Formation energy: −2.405 eV per atom, from V's fitted energy and O₂'s fitted energy.", "Magnetism: undecided, since the lowest states are too close to rank with confidence. One has opposed spins and no net moment, and the results here are for another, which is ferromagnetic, with a net moment of 4.00 μB per formula unit (μ₀M = 0.214 T). The pairs that O bridges at over 140° are V–O–V at 3.51 to 3.66 Å (144 to 180°). The moments within atomic spheres, whose radii are about 0.4 of each atom's shortest bond and so grow with it, are V1 0.24, V2 0.80, V3 0.68, O1 −0.18, O2 −0.08, O3 −0.06, O4 −0.10, O6 −0.11 μB.", "This is the lowest state found from 37 collinear starts. On the structure relaxed from parallel spins, rougher runs with fewer k-points give the states these energies in meV per magnetic atom, by the share of pairs that are opposed: parallel, 0; none of V2–V2 at 3.06 Å, all of V3–V3 at 3.29 Å, none of V2–V2 at 3.51 Å, none of V2–V3 at 3.61 Å and none of V2–V2 at 3.66 Å, +0.7; all of V2–V2 at 3.06 Å, none of V3–V3 at 3.29 Å, none of V2–V2 at 3.51 Å, none of V2–V3 at 3.61 Å and none of V2–V2 at 3.66 Å, +17.3; half of V2–V2 at 3.06 Å, half of V3–V3 at 3.29 Å, all of V2–V2 at 3.51 Å, all of V2–V3 at 3.61 Å and all of V2–V2 at 3.66 Å, +103. With the full k-points, and relaxed only where that promised a gain, the best other state lies 0.9 meV per magnetic atom higher. The list leaves out further states, from +17.4 up. The atoms that count as magnetic here are 2/3 of the V.", "Occupations of the d shells' natural orbitals, out of 1 for each spin, with U = 1 eV on V: V1, majority 0.41, 0.36, 0.34 × 3 and minority 0.34, 0.33, 0.27, 0.26, 0.21; V2, majority 0.67, 0.65, 0.33, 0.28, 0.22 and minority 0.30, 0.26, 0.18, 0.14, 0.13; V3, majority 0.88, 0.34, 0.31 × 2, 0.28 and minority 0.30, 0.26, 0.22, 0.21, 0.10.", "These electrons may settle in several states, and this is the lowest that a search found in this cell.", "Band gap (r²SCAN+U): none, so it is a metal. Its electrons could fill whole bands, but these overlap the next by at least 0.77 eV. The density of states at the Fermi level, averaged over about 0.1 eV, is 0.10 per eV per atom. Its spin polarisation is 100%, in favour of the majority spin. It is a half-metal: the minority spin has a gap of 2.77 eV, with the Fermi level 1.87 eV above the gap's lower edge."]}, "run_times": {"this_calculation": ["r²SCAN+U single point, 37 runs: from 6 s (19 atoms, 30 k-points, spin-polarised, light settings) to 4.3 min (38 atoms, 48 k-points, spin-polarised, light settings) on 4 vCPUs, summing to 33 min.", "r²SCAN+U single point, 2 runs (38 atoms, 324 k-points, spin-polarised): 74 to 80 s each on 16 vCPUs.", "r²SCAN+U search for the lowest filling of the orbitals, 2 runs (19 atoms, 15 k-points, spin-polarised, light settings): 7 to 14 s each on 4 vCPUs (Intel Xeon 6975P-C).", "r²SCAN+U relaxation, 2 runs (spin-polarised, 7 steps): 59 s (38 atoms, 120 k-points) and 62 s (19 atoms, 180 k-points) on 16 vCPUs (AMD EPYC).", "r²SCAN+U relaxation (19 atoms, 200 k-points, spin-polarised, 6 steps): 5 s on one H100 GPU.", "r²SCAN+U single point, 10 runs (spin-polarised, light settings): from 53 s (19 atoms, 96 k-points) to 3.4 min (38 atoms, 48 k-points) on 4 vCPUs, summing to 21 min.", "r²SCAN+U single point (76 atoms, 24 k-points, spin-polarised, light settings): 75 s on 16 vCPUs (Intel Xeon).", "r²SCAN+U relaxation (38 atoms, 60 k-points, spin-polarised, 10 steps): 4.5 min on 16 vCPUs (AMD EPYC).", "r²SCAN+U single point with band energies (19 atoms, 648 k-points, bands at 283 k-points, spin-polarised): 44 s on 16 vCPUs (AMD EPYC).", "r²SCAN+U single point with band energies (19 atoms, 648 k-points, bands at 37 k-points, spin-polarised): 91 s on 4 vCPUs (Intel Xeon 6975P-C).", "Together these used 6.6 vCPU-hours and 5 s of an H100."]}}